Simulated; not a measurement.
{"formula": "ScF3", "space_group": "Pm-3m", "property": "Pockels effect", "method": {"name": "the symmetry of the structure as r²SCAN relaxed it, within 0.03 Å", "program": "dft", "known_error": "It is exact for that structure, but the relaxation can lose a weak distortion, and can't find one that the starting structure's symmetry forbids."}, "notes": ["The remaining notes are on the crystal's structure and ground state.", "The gap of a halide in r²SCAN is typically 25 to 35% too narrow, by our tests."], "values": {"largest_r_pm_per_V": 0.0, "largest_n3r_pm_per_V": 0.0, "largest_n3r_over_the_permittivity_along_the_field_pm_per_V": 0.0}, "structure": {"cell": {"a": 4.03}, "sites": [["Sc", "1a", 0, 0, 0], ["F", "3d", 0.5, 0, 0]], "relaxed_in": "r²SCAN", "starting_structure": "a calculated one from the Materials Project"}, "measured": ["The measured refractive index is 1.4, for light of 589 nm, by refractometry, on a single crystal (Karimov et al., Crystals, 2019).", "An index that is measured with visible or near-infrared light lies above its long-wavelength limit, and the more so the nearer the light is to the gap."], "ground_state": {"method": "r²SCAN", "program": "dft", "energy_above_hull_meV_per_atom": 0, "magnetic_order": "none"}, "notes_on_the_results": {"notes": ["It is zero, since the crystal has an inversion centre.", "The remaining notes are on the crystal's structure and ground state.", "The crystal's relaxation began in space group R32 with 4 atoms in the primitive cell, and ended within 0.03 Å of the higher symmetry of space group Pm-3m."]}}